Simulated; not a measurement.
{"formula": "Ba3Sc2O6", "space_group": "I4/mmm", "property": "vacancy", "of": {"defect": "Ba vacancy", "site": ["Ba", "4e", 0, 0, 0.1817], "charge": 0}, "method": {"name": "r²SCAN supercell, relaxed in a fixed cell", "program": "dft", "known_error": "In 25 pure metals the vacancy's energy was 0.3 eV from the measured one on average and up to 1.1 eV off, and five vacancies other than O's in compounds with a gap were 0.2 to 1.1 eV too low; no alloy or metallic compound was checked, and of magnetic compounds only two oxides, whose O vacancies were 0.3 and 0.9 eV too high."}, "notes": ["It is in a supercell of 99 atoms that repeats every 12.4 Å.", "In the compound the chemical potential of Ba is at most its element's, and wherever it is lower, the vacancy costs less by as much.", "Only the neutral defect was calculated, though in a crystal with a gap a charged one may cost less.", "An element's sites are numbered in the order in which the structure lists them.", "The remaining notes are on the crystal's structure and ground state.", "The gap in r²SCAN is typically 20 to 30% too narrow, by our tests."], "caution": "Some of these results are doubtful; see the notes after them.", "values": {"formation_energy_with_its_atom_put_in_its_element_eV": 7.7, "the_same_with_no_atom_moved_eV": 9.38, "element_as": "bcc Ba (space group Im-3m)", "change_of_net_moment_muB": null}, "structure": {"cell": {"a": 4.149, "c": 21.417}, "sites": [["Ba", "2a", 0, 0, 0], ["Ba", "4e", 0, 0, 0.1817], ["Sc", "4e", 0, 0, 0.3971], ["O", "4e", 0, 0, 0.3058], ["O", "8g", 0, 0.5, 0.0856]], "relaxed_in": "r²SCAN", "starting_structure": "a calculated one, made by putting other elements into a structure from the Materials Project or the Crystallography Open Database and relaxing it with the learned potential PET-OMat"}, "ground_state": {"method": "r²SCAN", "program": "dft", "energy_above_hull_meV_per_atom": 0, "magnetic_order": "none"}, "notes_on_the_results": {"notes": ["Of the sites that DFT relaxed, the cheapest is Ba2.", "Relaxing moves the nearest atoms: 9 O by 0.07 to 0.24 Å outwards.", "It has no moment. A state with 1.9 μB lies 0.03 eV lower in this cell. It was set aside, since it lies higher once each has its estimated correction for band filling. That estimate is rough for such a vacancy, so its moment is unsure. The crystal's gap in r²SCAN is 2.41 eV, and the vacancy leaves 2.0 holes in the valence band or near it. Electrons or holes crowd the band of so small a cell, and an estimate of that, 0.37 eV, has been taken off the energy. Even so, the vacancy's energy can lie 0.5 eV from a lone one's.", "Many real oxides, nitrides and halides trap a hole on one or two anions beside a cation's vacancy, and a functional without exact exchange tends to spread it. So such a vacancy's empty levels may lie much deeper in the gap, and nothing here shows that it is a shallow acceptor.", "A learned potential (PET-OMat) gave DFT its first guesses, and found no other low minimum by pushing the atoms around this vacancy. Five further starting structures for DFT had a new bond between two of the vacancy's anions. Those gave no clearly lower form. Also relaxed: Ba1 from its first guess, 0.60 eV higher (its largest move is O's 0.22 Å); Ba2 from a starting structure with bonded anions, 1.26 eV higher (its largest move is O's 0.70 Å and its shortest new contact is O–O at 1.53 Å); Ba2 from a starting structure with bonded anions, 1.31 eV higher (its largest move is O's 2.61 Å and its shortest new contact is O–O at 1.49 Å); Ba1 from a starting structure with bonded anions, 1.61 eV higher; Ba2 from a starting structure with bonded anions, 2.08 eV higher; Ba1 from a starting structure with bonded anions, 2.36 eV higher."]}, "run_times": {"this_property": ["The learned potential PET-OMat, relaxations of a supercell with a vacancy (98 atoms, 2 defect positions): 73 s on 16 vCPUs (AMD EPYC).", "r²SCAN relaxation in a fixed cell, 10 runs (9 k-points): from 33 s (98 atoms, 4 steps) to 3.0 min (98 atoms, 15 steps) on 16 vCPUs (AMD EPYC), summing to 12 min.", "r²SCAN single point, 17 runs (98 atoms): from 18 s (9 k-points) to 3.0 min (9 k-points, spin-polarised) on 16 vCPUs, summing to 18 min.", "r²SCAN single point, 2 runs (11 atoms): 7 s (81 k-points) and 8 s (144 k-points) on 4 vCPUs (AMD EPYC).", "r²SCAN single point, 2 runs (98 atoms, 9 k-points, spin-polarised): 4.0 to 12 min each on 4 vCPUs (Intel Xeon).", "Together these used 9.6 vCPU-hours.", "Its runs, timed or not, include those on the perfect crystal, but not any shared ones behind its element's energy."]}}